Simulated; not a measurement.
{"formula": "La6CAs2", "space_group": "P2_1/c", "property": "relaxed structure and formation energy", "method": {"name": "r²SCAN+rVV10", "program": "dft"}, "notes": ["A learned potential took the relaxation's first steps, and DFT finished it. No distortion of lower symmetry was looked for, except any that an order of spins or orbitals brings, so the crystal may be unstable against one.", "The states at the Fermi level are averaged over about 0.1 eV.", "A label such as La1 counts that element's sites, in the structure's order.", "Our list of phases has no other structure of this formula, so none was compared."], "structure": {"cell": {"a": 6.616, "b": 7.934, "c": 11.763, "beta": 122.51}, "sites": [["La", "4e", 0.1199, 0.0279, 0.2496], ["La", "4e", 0.1895, 0.7003, 0.0498], ["La", "4e", 0.3805, 0.1681, 0.0458], ["C", "2a", 0, 0, 0], ["As", "4e", 0.3236, 0.1171, 0.7483]], "relaxed_in": "r²SCAN+rVV10", "before_relaxation": {"source": "a calculated one from the Alexandria database", "space_group": "P2_1/c", "cell": {"a": 6.534, "b": 8.057, "c": 11.675, "beta": 122.31}, "sites": [["La", "4e", 0.1249, 0.032, 0.2497], ["La", "4e", 0.1887, 0.7071, 0.0504], ["La", "4e", 0.382, 0.1682, 0.0451], ["C", "2a", 0, 0, 0], ["As", "4e", 0.3186, 0.1129, 0.7458]]}}, "values": {"formation_energy_eV_per_atom": -0.866, "energy_above_hull_meV_per_atom": null, "cohesive_energy_eV_per_atom": 5.22, "band_gap_eV": 0.0, "states_at_fermi_level_per_eV_per_atom": 0.57, "unenhanced_sommerfeld_coefficient_mJ_per_K2_per_mol_of_atoms": 1.34, "density_g_per_cm3": 6.35, "volume_Å3_per_atom": 28.93, "magnetic_order": "antiferromagnetic", "kind_of_order_is_decided_in_this_method": true, "net_moment_μB_per_formula_unit": 0.0, "dimensions_of_bonding": 3, "is_polar": false, "nearest_neighbours_Å": {"La–C": 2.6, "La–As": 3.11}, "neighbours": {"La1": "1 C at 2.61 Å, 3 As (1 at 3.13, 1 at 3.16 and 1 at 3.84 Å) and 9 La at 3.62 to 4.10 Å", "La2": "1 C at 2.60 Å, 3 As (1 at 3.15, 1 at 3.22 and 1 at 3.39 Å) and 10 La at 3.47 to 4.10 Å", "La3": "1 C at 2.64 Å, 3 As (1 at 3.11, 1 at 3.12 and 1 at 3.34 Å) and 9 La at 3.47 to 4.04 Å", "C": "6 La (2 at 2.60, 2 at 2.61 and 2 at 2.64 Å) [CLa₆ octahedron, angles 83 to 97°]", "As": "9 La (8 at 3.11 to 3.39 and 1 at 3.84 Å)"}, "lowest_mixture_of_other_formulas": [{"formula": "LaAs", "space_group": "Fm-3m", "share_of_atoms": 0.444, "formation_energy_eV_per_atom": -1.834, "structure_is_from": "the Materials Project"}, {"formula": "La2C", "space_group": "R-3m", "share_of_atoms": 0.333, "formation_energy_eV_per_atom": -0.22, "structure_is_by_analogy": true}, {"formula": "La", "share_of_atoms": 0.222}], "energy_above_that_mixture_meV_per_atom": null}, "notes_on_the_results": {"notes": ["The hull is built from a list of measured and predicted phases of these elements, in the same method. Most of those were relaxed by a learned potential and then loosely by DFT, which in a few left the potential's cell as it was. Unlike the crystal, the competing phases and elements weren't searched for opposed orders of spins that no one atom holds, which could lower some of them.", "Through its 1 C and 3 As, La1 shares a face with 1 La, edges with 4 La, and corners with 18 La (La–As/C–La 70 to 180°). Through its 1 C and 3 As, La2 shares edges with 7 La, and corners with 15 La (La–As/C–La 70 to 180°). Through its 1 C and 3 As, La3 shares a face with 1 La, edges with 5 La, and corners with 16 La (La–As/C–La 70 to 180°).", "The formation energy is relative to double hcp La, graphite and grey As. The magnetic state that is counted for La may not be the lowest in this method, and a lower one would raise the formation energy.", "Each spin is spread over several atoms or lies between them. The spin density's absolute value adds up to 2.72 μB per formula unit, and the moments within atomic spheres, without their signs, to 0.07. The state that counts as parallel spins has a net moment of 0.78 μB per formula unit, though part of that state's own spin density is opposed, so that its absolute value adds up to 2.49. DFT often gives a metal weak moments that the real one lacks, so this one's may not be real."], "on_the_method": {"known_error": "On compounds with a large volume per atom in our tests, it missed measured formation enthalpies by 0.06 eV per atom and volumes by 1.7% on average. Its competing phases and elements may have used any of our builds. Put on one zero, their energies agreed within 0.13 meV per atom in nine of ten, but about one magnetic run in fifty ended in another state."}}, "run_times": {"relaxation_and_ground_state": ["The learned potential PET-MAD, first guess at the structure, which DFT may not use (18 atoms): 16 s on 4 vCPUs (Intel Xeon).", "r²SCAN+rVV10 single point, 12 runs (18 atoms): from 9 s (72 k-points, light settings) to 2.9 min (72 k-points, spin-polarised, light settings) on 16 vCPUs, summing to 13 min.", "r²SCAN+rVV10 relaxation, 3 runs (18 atoms, 72 k-points): from 29 s (7 steps) to 6.7 min (spin-polarised, 10 steps) on 16 vCPUs, summing to 10 min.", "r²SCAN+rVV10 single point, 30 runs (spin-polarised): from 31 s (18 atoms, 36 k-points, light settings) to 7.2 min (36 atoms, 96 k-points) on 16 vCPUs (Intel Xeon), summing to 74 min.", "r²SCAN+rVV10 relaxation (18 atoms, 72 k-points, spin-polarised, 6 steps): 5.1 min on 16 vCPUs (Intel Xeon).", "r²SCAN+rVV10 single point with band energies (18 atoms, 180 k-points, bands at 160 k-points, spin-polarised): 8.9 min on 16 vCPUs (Intel Xeon).", "Together these used 30 vCPU-hours."]}}